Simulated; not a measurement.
{"series": "The residual resistivity of Ru2Si (space group Pnma) with defects, about 6 for each 100 of all the crystal's sites", "what_changes": "the defect", "about": "These values are gathered from the members' own records, and the series may have further members that aren't given here. A pair of members is compared in the methods that have both. The methods disagree on it if two put it in opposite orders, each by more than any stated margin, and it's otherwise too close to tell if one is within that margin. Signs are counted likewise. A percentage is null where the mean size is within the margin. Agreement between methods doesn't show that they're right.", "quantities": [{"quantity": "the residual resistivity, in µΩ·cm", "methods_and_checks": ["The Kubo–Greenwood formula on plane-wave DFT in VASP, with our own extrapolation from an added scattering rate η to none, in three random supercells of about 200 sites, with their atoms at rest after relaxations by a learned potential and then PBEsol. The cells' scatter leaves a value unsure by several per cent or more, in all the methods alike, so close members' order is unsure. We didn't calculate whether a crystal would hold so much disorder. We compared about 680 of our results with about 3 defects for each 100 sites, in PBEsol, with the dilute limit by another method and program, which they needn't match exactly. In hosts with ample carriers, about 530 defects with no spin gave a median of 0.99 times that limit, with four fifths between 0.78 and 1.22 times, and all between 0.3 and 2.5. Another 70 weak scatterers, whose limit is under 5 µΩ·cm, gave 0.8 to 2.3 times, and 34 that were run with spin 0.2 to 1.9. In semimetals and other hosts with few carriers, 46 gave 0.1 to 3.3 times. That leaves out the cases that we call unresolved and ten whose guests lay in another place, and no larger amount was compared. The functionals share these errors, so their spread is no bound on them. This method narrowly passed its lab check on crystals. r²SCAN (or PBEsol, for three with moments) was off by a factor of 1.32 on average, where our limit for passing is 1.35, against the measured residual resistivities of 21 crystals with 2 to 26% of vacancies or solutes. It gave 0.6 to 1.3 times the measured value, but 3.5 times for one nitride whose perfect crystal is unstable. It put in the right order all ten pairs that differ only in amount, and whose measured values differ by over 20%. None had interstitials or exchanged atoms, and none was of NiAl, TiN, Ru, Mo, Rh or Ir."], "members": [{"member": "Ru on sites of Si", "note": "The perfect crystal should give zero, but gives 14 µΩ·cm in PBEsol and 14 µΩ·cm in LDA, as the fit can take low transitions between a crystal's own bands for scattering. This value may be too high by about as much.", "r²SCAN": 143.0, "PBEsol": 137.0, "LDA": 136.0}, {"member": "Si on sites of Ru", "r²SCAN": 189.0, "PBEsol": 178.0, "LDA": 176.0}, {"member": "vacancies on sites of Ru", "note": "The perfect crystal should give zero, but gives 14 µΩ·cm in PBEsol and 14 µΩ·cm in LDA, as the fit can take low transitions between a crystal's own bands for scattering. But these cells' spectrum in PBEsol is flat on average up to 0.3 eV, and each method's value is within 10% of what its lowest 0.05 eV gives with no fit, so the fit probably doesn't err so here.", "r²SCAN": 150.0, "PBEsol": 142.0, "LDA": 140.0}, {"member": "vacancies on sites of Si", "note": "The perfect crystal should give zero, but gives 14 µΩ·cm in PBEsol and 14 µΩ·cm in LDA, as the fit can take low transitions between a crystal's own bands for scattering. But these cells' spectrum in PBEsol is flat on average up to 0.3 eV, and each method's value is within 10% of what its lowest 0.05 eV gives with no fit, so the fit probably doesn't err so here. These vacancies began as plain ones. In our other runs a lone one on some or all of those sites is only metastable, as it's lower once an atom of the other element has moved into it. We didn't calculate that form's resistivity. In the relaxation up to 9 of a cell's atoms on sites moved by over 0.6 Å, so many of its defects may have changed their form, and the name says only how they began. A cell changed its shape by 4%, which a film's surroundings might not allow. A relaxation stopped early, with forces of up to 0.27 eV/Å and pressures of up to 0.4 GPa.", "r²SCAN": 130.0, "PBEsol": 124.0, "LDA": 123.0}], "agreement": {"margin": 2.0, "all methods": {"on_each_member's_sign": {"agree": 4, "disagree": 0}, "on_each_pair's_order": {"agree": 6, "disagree": 0}}, "PBEsol against r²SCAN": {"on_each_member's_sign": {"agree": 4, "disagree": 0}, "on_each_pair's_order": {"agree": 6, "disagree": 0}, "mean_difference": -7.75, "mean_absolute_difference_as_percent_of_the_mean_size": 5.1, "mean_absolute_difference_in_changes_between_members_as_percent_of_their_mean_size": 9.2}, "LDA against r²SCAN": {"on_each_member's_sign": {"agree": 4, "disagree": 0}, "on_each_pair's_order": {"agree": 6, "disagree": 0}, "mean_difference": -9.25, "mean_absolute_difference_as_percent_of_the_mean_size": 6.0, "mean_absolute_difference_in_changes_between_members_as_percent_of_their_mean_size": 11.4}}}]}